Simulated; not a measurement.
{"formula": "La4AsP2", "space_group": "Cmcm", "property": "plasma frequency and Fermi velocity", "method": {"name": "r²SCAN+rVV10", "program": "The DFT code and BoltzTraP2 26.3.1", "known_error": "In our tests on 28 metals, its plasma frequencies missed the measured ones by 13% in the median and were mostly too high, most of all in the magnets Fe and FeSn, at 1.7 and 2.6 times the measured."}, "notes": ["BoltzTraP2 interpolated the bands from 258 irreducible k-points. The sums over the Fermi surface are at 300 K, without spin–orbit coupling. The plasma frequency is Drude's, unscreened. All electrons are taken to have one mean free path λ, which isn't calculated. Correlations that make electrons heavier are left out.", "These are the figures of the magnetic order that is given, and can change much with that order."], "caution": "The crystal's structure or ground state is in some doubt; see the notes after the results.", "structure": {"cell": {"a": 4.236, "b": 13.931, "c": 13.929}, "sites": [["La", "4a", 0, 0, 0], ["La", "4c", 0, 0.4493, 0.25], ["La", "8f", 0, 0.2727, 0.6232], ["As", "4c", 0, 0.104, 0.25], ["P", "8f", 0, 0.3618, 0.0616]], "relaxed_in": "r²SCAN+rVV10", "starting_structure": "a calculated one from the Alexandria database"}, "values": {"plasma_frequency_eV": 2.2, "rms_fermi_velocity_1e5_m_per_s": 3.33, "resistivity_times_mean_free_path_1e-16_ohm_m2": 35.9, "lowest_plasma_frequency_eV": 0.83, "highest_plasma_frequency_eV": 2.74, "resistivity_times_mean_free_path_along_best_axis_1e-16_ohm_m2": 24.0, "resistivity_times_mean_free_path_along_worst_axis_1e-16_ohm_m2": 185}, "ground_state": {"method": "r²SCAN+rVV10", "program": "dft", "energy_above_hull_meV_per_atom": 31, "magnetic_order": "antiferromagnetic"}, "notes_on_the_results": {"notes": ["The plasma frequency is 2.74 eV along b, 2.51 along a and 0.83 along c, with a root mean square of 2.20. On their own k-mesh, these sums have 0.49 states per eV and atom at the Fermi level.", "The resistivity times λ is 24.0 × 10⁻¹⁶ Ω m² along b, 27.5 along a and 185 along c, with a harmonic mean of 35.9.", "The remaining notes are on the crystal's structure and ground state.", "Only some starts reach its moments, and DFT often gives such a metal moments that the real one lacks, so this one's may not be real."]}, "run_times": {"this_property": ["r²SCAN+rVV10 single point with band energies, 5 runs (14 atoms, 240 k-points, spin-polarised): from 59 s (bands at 50 k-points) to 3.1 min (bands at 320 k-points) on 16 vCPUs (AMD EPYC), summing to 9.9 min.", "BoltzTraP2, band interpolation and Boltzmann transport, 3 runs (14 atoms, 14 bands): from 3 s (50 irreducible k-points) to 4 s (258 irreducible k-points) on 4 vCPUs (AMD EPYC), summing to 10 s.", "Together these used 2.7 vCPU-hours."]}}